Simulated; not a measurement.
{"formula": "Ni5Rh2Ir", "space_group": "I4/mmm", "property": "magnetic ground state among collinear orders", "method": {"name": "r²SCAN", "program": "dft", "known_error": "On metals of V to Ni other than oxides and halides in our tests, it told rightly whether a magnet has a net moment or is an antiferromagnet in 82 of 96, made strong magnets' net moments 14% too large on average, and gave moments to 13 of 22 that have no magnetic order. Its competing phases and elements may have used any of our builds. Put on one zero, their energies agreed within 0.13 meV per atom in nine of ten, but about one magnetic run in fifty ended in another state."}, "notes": ["The moments are spins alone, and a site's is that within a sphere whose radius is about 0.4 of its atom's shortest bond.", "A label such as Ni1 counts that element's sites, in the structure's order.", "The values with spin–orbit coupling rest on a further run, with no atom moved and the spins started along c. All the others leave it out.", "Moments that are too large can reverse the polarisation's sign, as they do in iron.", "In our tests r²SCAN made most magnetic metals' net moments too large, a few by over half. A weak moment can be several times too large, and even a large one may not be real.", "The magnetic orders were compared without spin–orbit coupling, which is strong on Rh, and can change which is lowest."], "caution": "Some of these results are doubtful; see the notes after them.", "structure": {"cell": {"a": 5.172, "c": 7.223}, "sites": [["Ni", "2a", 0, 0, 0], ["Ni", "8f", 0.25, 0.25, 0.25], ["Rh", "4c", 0, 0.5, 0], ["Ir", "2b", 0, 0, 0.5]], "relaxed_in": "r²SCAN", "starting_structure": "a calculated one from the Alexandria database"}, "values": {"magnetic_order": "ferromagnetic", "kind_of_order_is_decided_in_this_method": true, "net_moment_μB_per_formula_unit": 6.39, "magnetisation_T": 0.77, "site_moments_μB": {"Ni1": 1.02, "Ni2": 0.88, "Rh": 0.79, "Ir": 0.64}, "spin_polarisation_at_fermi_level_percent": -48, "with_spin_orbit": {"sizes_of_spin_moments_μB": {"Ni": {"from": 0.8, "to": 0.99}, "Rh": 0.69, "Ir": 0.5}, "net_spin_moment_μB_per_formula_unit": 5.73}, "without_it_on_the_same_k_points": {"sizes_of_spin_moments_μB": {"Ni": {"from": 0.82, "to": 0.99}, "Rh": 0.72, "Ir": 0.55}, "net_spin_moment_μB_per_formula_unit": 5.88}, "list_of_orders": [{"order": "parallel spins", "energy_meV_per_magnetic_atom": 0}, {"order": "no moments", "energy_meV_per_magnetic_atom": 58}]}, "ground_state": {"method": "r²SCAN", "program": "dft", "energy_above_hull_meV_per_atom": 44}, "notes_on_the_results": {"notes": ["By their coarse meshes of k-points, the list's energies can be several meV off.", "The polarisation is averaged over about 0.1 eV, and is negative since it favours the minority spin.", "This is the lowest state found from ten collinear starts. The list's distances and energies, per Ni or Rh or Ir atom, are from rougher runs with fewer k-points, on the structure relaxed from parallel spins. With the two compared states relaxed and with the full k-points, the best other state lies 48 meV per Ni or Rh or Ir atom higher."]}}